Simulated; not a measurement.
{"formula": "Y6Bi2AsTe3", "space_group": "C2/m", "property": "Bader charges", "method": {"name": "r²SCAN+rVV10, with Bader's analysis of the density", "program": "our DFT code", "known_error": "In our tests on over 100 crystals, our DFT code's and VASP's mean charges of an element differed by 0.01 e in the median, and by about 0.3 e at most, in perchlorates, where our DFT code's match a calculation with all the electrons."}, "notes": ["A Bader charge is not an oxidation state: in a salt it's usually smaller, and in an alloy it also counts how the atoms share the space.", "Our own script averages the atoms' charges, and gives any maximum of the density on a bond between two like atoms of a non-metal or metalloid to those atoms.", "Electrons between the atoms, as in an electride, count as an atom's unless the density has a maximum there.", "The values leave out spin–orbit coupling."], "structure": {"cell": {"a": 19.005, "b": 4.32, "c": 8.717, "beta": 103.19}, "sites": [["Y", "4i", 0.1523, 0, 0.0772], ["Y", "4i", 0.1649, 0, 0.5814], ["Y", "4i", 0.4992, 0, 0.221], ["Bi", "4i", 0.333, 0, 0.6666], ["As", "2a", 0, 0, 0], ["Te", "2c", 0, 0, 0.5], ["Te", "4i", 0.3293, 0, 0.1635]], "relaxed_in": "r²SCAN+rVV10", "starting_structure": "a calculated one from the Alexandria database"}, "values": {"mean_charges_e": {"Y": 1.69, "Bi": -1.77, "As": -2.12, "Te": -1.5}, "mean_basin_volumes_Å3": {"Y": 17.1, "Bi": 42.6, "As": 35.5, "Te": 41.7}}, "ground_state": {"method": "r²SCAN+rVV10", "program": "our DFT code", "energy_above_hull_meV_per_atom": 18, "magnetic_order": "none"}, "run_times": {"this_property": ["Our DFT code, r²SCAN+rVV10 single point with Bader charges (12 atoms, 288 k-points): 26 s on 16 vCPUs (AMD EPYC)."]}}